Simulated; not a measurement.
{"formula": "Mn2Pd3Zn", "space_group": "P2/m", "property": "electric field gradients and quadrupole couplings", "method": {"name": "r²SCAN", "program": "our DFT code", "known_error": "In our tests on 74 crystals, none a known magnet or with a U, 83 quadrupole couplings lay typically 10% from the measured ones, but small ones can be far off, and in four salts with nearly degenerate d orbitals Fe's Mössbauer splittings were mostly 1.6 to 3 times too large."}, "notes": ["The gradients are for atoms at rest. Vzz is the tensor's principal value of largest size. A coupling is the size of eQVzz/h, for the isotope's tabulated quadrupole moment Q (Stone, IAEA, INDC(NDS)-0833, 2021). A site's number counts its element's sites in the structure's order.", "The gradients are those of the magnetic state, whose order, uneven filling of the orbitals or slight distortion can give a site a gradient or an asymmetry that the structure's symmetry forbids. Where it makes a site's atoms differ, the largest is given. An NQR line leaves out the hyperfine field of that order, which would split it.", "The remaining notes are on the crystal's structure and ground state.", "r²SCAN can give a metal moments that are too large, or that the real one lacks, and can choose the wrong order.", "r²SCAN's large moments on Mn made several metals' volumes over 5% too large in our tests."], "caution": "Some of these results are doubtful; see the notes after them.", "values": {"sites": {"Mn": {"Vzz_1e21_V_per_m2": -1.53, "asymmetry": 0.19, "Vzz_axis": "at 51° to its shortest bond (to Pd)", "isotope": "55Mn", "quadrupole_coupling_size_MHz": 12.2, "highest_NQR_line_MHz": 3.63}, "Pd1": {"Vzz_1e21_V_per_m2": 4.76, "asymmetry": 0.09, "isotope": "105Pd", "quadrupole_coupling_size_MHz": 75.9, "highest_NQR_line_MHz": 22.7}, "Pd2": {"Vzz_1e21_V_per_m2": 4.65, "asymmetry": 0.07, "isotope": "105Pd", "quadrupole_coupling_size_MHz": 74.2, "highest_NQR_line_MHz": 22.2}, "Zn": {"Vzz_1e21_V_per_m2": -1.68, "asymmetry": 0.92, "isotope": "67Zn", "quadrupole_coupling_size_MHz": 4.97, "highest_NQR_line_MHz": 1.33}}}, "structure": {"cell": {"a": 4.547, "b": 2.866, "c": 6.73, "beta": 98.05}, "sites": [["Mn", "2m", 0.1584, 0, 0.3395], ["Pd", "1b", 0, 0.5, 0], ["Pd", "2n", 0.3468, 0.5, 0.6731], ["Zn", "1d", 0.5, 0, 0]], "relaxed_in": "r²SCAN", "starting_structure": "a calculated one from the Alexandria database"}, "ground_state": {"method": "r²SCAN", "program": "our DFT code", "energy_above_hull_meV_per_atom": 12, "magnetic_order": "antiferromagnetic"}, "notes_on_the_results": {"notes": ["By Löwdin's projections, Mn's d orbitals hold 5.44 electrons, and dxy + dx²−y² − (dxz + dyz)/2 − dz² is −0.02, with z along the axis of Vzz. These counts move charge from anions to cations, so they compare only between sites with like neighbours, and to about 0.03 electron. A positive imbalance makes Vzz more positive, but uneven p orbitals, which aren't counted, often outweigh it.", "The gradient at Pd1 and Pd2 is what is left of large parts that cancel. In our repeats of gradients over 0.3 × 10²¹ V/m² that passed our other checks, our DFT code's and VASP's sizes differed by over a quarter at 3 of 36 sites of Pd and 12 of 55 of Pt.", "At Pd1, Pd2 and Zn, a coarser mesh of k-points may change the gradient by up to a quarter, or by 0.04 × 10²¹ V/m² where it is small.", "Where the asymmetry is near 1, Vzz's sign and axis say little.", "The remaining notes are on the crystal's structure and ground state.", "The crystal's relaxation began in space group Cmmm with 6 atoms in the primitive cell, and didn't keep that symmetry."]}, "run_times": {"this_property": ["Our DFT code, r²SCAN single point with electric field gradients, 2 runs (12 atoms, spin-polarised): 27 s (486 k-points) and 52 s (1,080 k-points) on 16 vCPUs (AMD EPYC).", "Our DFT code, r²SCAN single point (12 atoms, 486 k-points, spin-polarised): 34 s on 16 vCPUs (AMD EPYC).", "Together these used 30 vCPU-minutes."]}}